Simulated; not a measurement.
{"formula": "RbLiUSe3", "space_group": "Cmcm", "property": "relaxed structure and formation energy", "method": {"name": "r²SCAN+rVV10", "program": "dft", "known_error": "On compounds of Pa to Cm in our tests, with or without rVV10, it missed over 50 measured formation enthalpies by 0.07 to 0.08 eV per atom and 147 volumes by 2.2% on average. Its competing phases and elements may have used any of our builds. Put on one zero, their energies agreed within 0.13 meV per atom in nine of ten, but about one magnetic run in fifty ended in another state."}, "notes": ["A learned potential took the relaxation's first steps, and DFT finished it. No distortion of lower symmetry was looked for, except any that an order of spins or orbitals brings, so the crystal may be unstable against one.", "The values with spin–orbit coupling rest on a further run, with no atom moved and the spins started along c. All the others leave it out. With Pa to Cm we haven't tested the coupling's effect on the formation energy against measurement, and it can differ much between functionals and between programs.", "The hull is built from a list of measured and predicted phases of these elements, in the same method. Most of those were relaxed by a learned potential and then loosely by DFT, which in a few left the potential's cell as it was.", "In our tests the cohesive energies of Th to Cm missed by up to 1 eV per atom.", "A label such as Se1 counts that element's sites, in the structure's order.", "The formation energy is relative to bcc Rb, bcc Li, α-U and trigonal Se.", "Our list of phases has no other structure of this formula, so none was compared.", "A partly filled 5f shell has several states in r²SCAN, and a calculation can end in one that is up to 0.1 eV per atom above the lowest, with another gap and another ranking of the magnetic orders.", "The moments on uranium are the spins alone, without the orbital moment, which opposes the spin and is usually as large or larger. The real moments on uranium, and their order, may be quite different, or they may vanish.", "Uranium has no stable isotope, so this crystal is radioactive.", "Its gap is called direct or indirect in the zone of the magnetic cell, which is twice as large as the crystal's primitive cell and folds its bands. r²SCAN puts the filled 5f levels of uranium too high and the empty ones too low, so the real gap may be much wider than r²SCAN's.", "With spin–orbit coupling a gap in r²SCAN+rVV10 is usually too narrow, so it needn't be nearer the real one than the gap without.", "r²SCAN+rVV10 can choose the wrong magnetic order, or give one to a crystal that really has none."], "caution": "Some of these results are doubtful; see the notes after them.", "structure": {"cell": {"a": 4.266, "b": 14.48, "c": 10.963}, "sites": [["Rb", "4c", 0, 0.2586, 0.25], ["Li", "4c", 0, 0.5383, 0.25], ["U", "4a", 0, 0, 0], ["Se", "4c", 0, 0.9452, 0.25], ["Se", "8f", 0, 0.3753, 0.5511]], "relaxed_in": "r²SCAN+rVV10", "before_relaxation": {"source": "a calculated one from the Open Quantum Materials Database", "space_group": "Cmcm", "cell": {"a": 4.23, "b": 14.904, "c": 10.968}, "sites": [["Rb", "4c", 0, 0.2604, 0.25], ["Li", "4c", 0, 0.5404, 0.25], ["U", "4a", 0, 0, 0], ["Se", "4c", 0, 0.9477, 0.25], ["Se", "8f", 0, 0.3768, 0.5493]]}}, "values": {"formation_energy_eV_per_atom": -1.571, "energy_above_hull_meV_per_atom": 0, "cohesive_energy_eV_per_atom": 4.33, "band_gap_eV": 0.79, "gap_is_direct": false, "least_direct_gap_eV": 0.84, "density_g_per_cm3": 5.56, "volume_Å3_per_atom": 28.22, "magnetic_order": "antiferromagnetic", "kind_of_order_is_decided_in_this_method": true, "net_moment_μB_per_formula_unit": 0.0, "formation_energy_with_spin_orbit_eV_per_atom": -1.572, "band_gap_with_spin_orbit_eV": 0.68, "dimensions_of_bonding": 3, "is_polar": false, "nearest_neighbours_Å": {"Li–Se": 2.51, "U–Se": 2.85, "Rb–Se": 3.44}, "neighbours": {"Rb": "8 Se (2 at 3.44, 4 at 3.61 and 2 at 3.71 Å)", "Li": "4 Se (2 at 2.51 and 2 at 2.52 Å) [LiSe₄ tetrahedron, angles 105 to 120°]", "U": "6 Se at 2.85 Å [USe₆ octahedron, angles 83 to 97°]", "Se1": "2 Li at 2.52 Å (115° apart), 2 U at 2.85 Å and 2 Rb at 3.44 Å", "Se2": "1 Li at 2.51 Å, 2 U at 2.85 Å and 3 Rb (2 at 3.61 and 1 at 3.71 Å)"}, "shortest_distances_of_other_pairs_Å": {"Li–U": 3.52, "Rb–Li": 3.84}, "lowest_mixture_of_other_formulas": [{"formula": "Rb2U2Se5", "space_group": "Cmce", "share_of_atoms": 0.375, "formation_energy_eV_per_atom": -1.573, "structure_is_from": "Alexandria"}, {"formula": "Rb2Li2USe4", "space_group": "C2/m", "share_of_atoms": 0.375, "formation_energy_eV_per_atom": -1.552, "structure_is_from": "Alexandria"}, {"formula": "Li2USe3", "space_group": "C2/m", "share_of_atoms": 0.25, "formation_energy_eV_per_atom": -1.497, "structure_is_by_analogy": true}], "energy_above_that_mixture_meV_per_atom": -25}, "notes_on_the_results": {"notes": ["Through its 4 Se, Li shares edges with 4 U, and corners with 2 Li (Li–Se–Li 115°). Through its 6 Se, U shares edges with 4 Li and 2 U, and corners with 2 U (U–Se–U 148°). That count leaves out Rb.", "The relaxed crystal is itself among the listed phases, one from OQMD.", "In its magnetic order, a distortion shifts atoms by up to 0.01 Å, which is averaged out in the structure that is given.", "Its band edges weren't searched for again with spin–orbit coupling, so its gap with that may be too wide."]}, "run_times": {"relaxation_and_ground_state": ["The learned potential PET-OMat, first guess at the structure, which DFT may not use (12 atoms): 9 s on 4 vCPUs (AMD EPYC).", "r²SCAN+rVV10 single point, 2 runs (12 atoms): 15 s (144 k-points, light settings) and 35 s (48 k-points, spin-polarised) on 4 vCPUs.", "r²SCAN+rVV10 single point, 15 runs (spin-polarised): from 12 s (12 atoms, 144 k-points, light settings) to 79 s (24 atoms, 90 k-points, light settings) on 16 vCPUs, summing to 9.2 min.", "r²SCAN+rVV10 relaxation, 2 runs (12 atoms, spin-polarised): 2.7 min (288 k-points, 4 steps) and 3.0 min (120 k-points, 8 steps) on 16 vCPUs (AMD EPYC).", "r²SCAN+rVV10 relaxation (24 atoms, 36 k-points, spin-polarised, 6 steps): 11 min on 32 vCPUs (AMD EPYC).", "r²SCAN+rVV10 relaxation, with its SCF unconverged (24 atoms, 36 k-points, spin-polarised): 3.6 min on 16 vCPUs (AMD EPYC).", "r²SCAN+rVV10 single point, 2 runs (24 atoms, 60 k-points, spin-polarised): 8.9 to 11 min each on 16 vCPUs (AMD EPYC).", "r²SCAN+rVV10 single point with band energies, 3 runs (24 atoms, spin-polarised): from 26 s (20 k-points, bands at 13 k-points) to 2.2 min (144 k-points, bands at 85 k-points) on 16 vCPUs, summing to 4.1 min.", "r²SCAN+rVV10+SOC single point with band energies (24 atoms, 20 k-points, bands at 13 k-points): 1.8 min on 16 vCPUs (AMD EPYC).", "Together these used 18 vCPU-hours."]}}